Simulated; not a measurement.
{"formula": "KCuPaTe3", "space_group": "Cmcm", "property": "Bader charges", "method": {"name": "r²SCAN+rVV10, with Bader's analysis of the density", "program": "our DFT code", "known_error": "In our tests on over 100 crystals, our DFT code's and VASP's mean charges of an element differed by 0.01 e in the median, and by about 0.3 e at most, in perchlorates, where our DFT code's match a calculation with all the electrons."}, "notes": ["A Bader charge is not an oxidation state: in a salt it's usually smaller, and in an alloy it also counts how the atoms share the space.", "Our own script averages the atoms' charges, and gives any maximum of the density on a bond between two like atoms of a non-metal or metalloid to those atoms.", "The values leave out spin–orbit coupling.", "The remaining notes are on the crystal's structure and ground state.", "Few compounds of Pa have been made, so a missing competing phase is likelier than usual.", "A partly filled 5f shell has several states in r²SCAN, and a calculation can end in one that is up to 0.1 eV per atom above the lowest, with another gap and another ranking of the magnetic orders.", "With moments on an open 5f shell, the gap in r²SCAN+rVV10 was typically one to two thirds of HSE06's in our tests, both without spin–orbit coupling, which may narrow them.", "With spin–orbit coupling a gap in r²SCAN+rVV10 is usually too narrow, so it needn't be nearer the real one than the gap without.", "r²SCAN+rVV10 can choose the wrong magnetic order, or give one to a crystal that really has none."], "caution": "The crystal's structure or ground state is in some doubt; see the notes after the results.", "structure": {"cell": {"a": 4.368, "b": 15.289, "c": 11.462}, "sites": [["K", "4c", 0, 0.2518, 0.25], ["Cu", "4c", 0, 0.5314, 0.25], ["Pa", "4a", 0, 0, 0], ["Te", "4c", 0, 0.9302, 0.25], ["Te", "8f", 0, 0.3664, 0.566]], "relaxed_in": "r²SCAN+rVV10", "starting_structure": "a calculated one from the Alexandria database"}, "values": {"mean_charges_e": {"K": 0.81, "Cu": 0.15, "Pa": 1.89, "Te": -0.95}, "mean_basin_volumes_Å3": {"K": 21.9, "Cu": 16.5, "Pa": 22.7, "Te": 43.4}}, "ground_state": {"method": "r²SCAN+rVV10", "program": "our DFT code", "energy_above_hull_meV_per_atom": 0, "magnetic_order": "antiferromagnetic"}, "notes_on_the_results": {"notes": ["The remaining notes are on the crystal's structure and ground state.", "The ground state's moments on protactinium are the spins alone, without the orbital moments that spin–orbit coupling brings. The real moments on protactinium, and their order, may be quite different, or they may vanish.", "The ground state's band edges weren't searched for again with spin–orbit coupling, so its gap with that may be too wide."]}, "run_times": {"this_property": ["Our DFT code, r²SCAN+rVV10 single point with Bader charges (24 atoms, 60 k-points, spin-polarised): 8.7 min on 16 vCPUs (Intel Xeon)."]}}